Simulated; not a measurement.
{"formula": "Hf8C4N", "space_group": "R-3m", "property": "Bader charges", "method": {"name": "r²SCAN, with Bader's analysis of the density", "program": "our DFT code", "known_error": "In our tests on over 100 crystals, our DFT code's and VASP's mean charges of an element differed by 0.01 e in the median, and by about 0.3 e at most, in perchlorates, where our DFT code's match a calculation with all the electrons."}, "notes": ["Sites are numbered by element in the order of the structure's list, and are given only where an element's atoms differ by 0.05 e or more.", "A Bader charge is not an oxidation state: in a salt it's usually smaller, and in an alloy it also counts how the atoms share the space.", "Our own script averages the atoms' charges, and gives any maximum of the density on a bond between two like atoms of a non-metal or metalloid to those atoms.", "Electrons between the atoms, as in an electride, count as an atom's unless the density has a maximum there.", "The values leave out spin–orbit coupling."], "structure": {"cell": {"a": 3.267, "c": 63.117}, "sites": [["Hf", "6c", 0, 0, 0.062], ["Hf", "6c", 0, 0, 0.1884], ["Hf", "6c", 0, 0, 0.312], ["Hf", "6c", 0, 0, 0.4387], ["C", "6c", 0, 0, 0.1251], ["C", "6c", 0, 0, 0.3751], ["N", "3a", 0, 0, 0]], "relaxed_in": "r²SCAN", "starting_structure": "a calculated one, made by putting other elements into a structure from the Materials Project or the Crystallography Open Database and relaxing it with the learned potential PET-OMat"}, "values": {"mean_charges_e": {"Hf": 1.39, "C": -2.31, "N": -1.93}, "charges_of_unlike_sites_e": {"Hf1": 1.16, "Hf2": 1.17, "Hf3": 2.07, "Hf4": 1.17, "C1": -2.35, "C2": -2.26}, "mean_basin_volumes_Å3": {"Hf": 15.7, "C": 14.1, "N": 12.8}}, "ground_state": {"method": "r²SCAN", "program": "our DFT code", "energy_above_hull_meV_per_atom": 50, "magnetic_order": "none"}, "notes_on_the_results": {"notes": ["The remaining notes are on the crystal's structure and ground state.", "Another structure of this formula, one from Alexandria in space group R-3m too but with its atoms arranged differently, lies 40 meV per atom below the crystal."]}, "run_times": {"this_property": ["Our DFT code, r²SCAN single point with Bader charges (13 atoms, 529 k-points): 58 s on 4 vCPUs (AMD EPYC)."]}}